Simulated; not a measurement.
{"formula": "CdPuF6", "space_group": "R-3m", "property": "Bader charges", "method": {"name": "r²SCAN+U (U = 1 eV on Pu), with Bader's analysis of the density", "program": "our DFT code", "known_error": "In our tests on over 100 crystals, our DFT code's and VASP's mean charges of an element differed by 0.01 e in the median, and by about 0.3 e at most, in perchlorates, where our DFT code's match a calculation with all the electrons."}, "notes": ["A Bader charge is not an oxidation state: in a salt it's usually smaller, and in an alloy it also counts how the atoms share the space.", "Our own script averages the atoms' charges, and gives any maximum of the density on a bond between two like atoms of a non-metal or metalloid to those atoms.", "The values leave out spin–orbit coupling.", "The remaining notes are on the crystal's structure and ground state.", "An order of f orbitals can distort a crystal far more here than it really does.", "r²SCAN+U can choose the wrong magnetic order, or give one to a crystal that really has none."], "caution": "The crystal's structure or ground state is in some doubt; see the notes after the results.", "values": {"mean_charges_e": {"Cd": 1.58, "Pu": 2.79, "F": -0.73}, "mean_basin_volumes_Å3": {"Cd": 14.5, "Pu": 16.6, "F": 17.5}}, "structure": {"cell": {"a": 6.092, "c": 15.66}, "sites": [["Cd", "3a", 0, 0, 0], ["Pu", "3b", 0, 0, 0.5], ["F", "18h", 0.1634, 0.8366, 0.5834]], "relaxed_in": "r²SCAN+U (U = 1 eV on Pu)", "starting_structure": "a calculated one from the Open Quantum Materials Database"}, "ground_state": {"method": "r²SCAN+U", "program": "our DFT code", "energy_above_hull_meV_per_atom": 83, "magnetic_order": "ferromagnetic", "kind_of_order_is_decided_in_this_method": false}, "notes_on_the_results": {"notes": ["The basins leave out 19% of the cell, where the density is under 0.001 electrons per bohr³.", "The remaining notes are on the crystal's structure and ground state.", "The crystal's relaxation began in space group Fm-3m with 8 atoms in the primitive cell, and didn't keep that symmetry.", "The ground state's moments on plutonium are the spins alone, without the orbital moments that spin–orbit coupling brings. The real moments on plutonium, and their order, may be quite different, or they may vanish.", "The magnetic order is undecided, since the lowest states are too close to rank with confidence.", "The gap depends on the order: in r²SCAN+U and on the same k-points, another state, with opposed spins and no net moment, has a gap that is 0.06 eV wider."]}, "run_times": {"this_property": ["Our DFT code, r²SCAN+U single point with Bader charges (8 atoms, 6×6×6 k-mesh, spin-polarised): 30 s on 4 vCPUs (Intel Xeon)."]}}